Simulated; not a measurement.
{"formula": "RbW3Cl9", "space_group": "P-3", "property": "effective masses", "method": {"name": "r²SCAN+U without spin–orbit coupling or phonons, as the bare bands' conductivity masses, averaged over each edge's carriers at 300 K", "program": "The DFT code and BoltzTraP2 26.3.1"}, "notes": ["A carrier's mass is the harmonic mean over directions.", "The distance to the next band is the least at one k-point, among the states within 0.1 eV of the edge.", "The masses are averaged over magnetic domains.", "A density-of-states mass is that of one band with both spins which would hold as many carriers.", "Spin–orbit coupling on its heavy atoms can change the masses markedly.", "The moments are held in their order, which a real crystal may have lost at 300 K. Another order, even of nearly the same energy, can halve or double a heavy mass.", "These masses can depend strongly on the U, and with the same U two codes differed by a quarter in one of our tests. Real carriers in such a crystal may hop as small polarons, which are left out.", "The remaining notes are on the crystal's structure and ground state.", "The gap in r²SCAN+U may be too narrow, but a U on Mo or W can also open a gap in a crystal that is really a metal.", "The magnetic orders were compared without spin–orbit coupling, which is strong on W, and can change which is lowest.", "r²SCAN+U can choose the wrong magnetic order, or give one to a crystal that really has none."], "caution": "Some of these results are doubtful; see the notes after them.", "structure": {"cell": {"a": 9.477, "c": 8.735}, "sites": [["Rb", "2d", "1/3", "2/3", 0.0684], ["W", "6g", 0.0237, 0.2021, 0.6465], ["Cl", "6g", 0.0257, 0.2209, 0.1788], ["Cl", "6g", 0.0458, 0.4206, 0.807], ["Cl", "6g", 0.1685, 0.7524, 0.5004]], "relaxed_in": "r²SCAN+U (U = 3 eV on W)", "starting_structure": "a measured one from the Crystallography Open Database"}, "values": {"electron_mass_mₑ": 20, "electron_masses_by_direction_mₑ": {"in the ab plane": 27, "along c": 14}, "electron_density_of_states_mass_mₑ": 11, "effective_density_of_conduction_states_at_300_K_per_cm3": 9.7e+20, "conduction_bottom_at": "M", "distance_to_the_next_conduction_band_of_its_spin_eV": 0.33, "distance_to_the_conduction_bottom_of_the_other_spin_eV": 0.0, "hole_mass_mₑ": 6.2, "hole_masses_by_direction_mₑ": {"in the ab plane": 7.1, "along c": 5.1}, "hole_density_of_states_mass_mₑ": 4.0, "effective_density_of_valence_states_at_300_K_per_cm3": 2e+20, "valence_top_at": "L", "distance_to_the_next_valence_band_of_its_spin_eV": 0.01, "distance_to_the_valence_top_of_the_other_spin_eV": 0.0}, "ground_state": {"method": "r²SCAN+U", "program": "dft", "energy_above_hull_meV_per_atom": 142, "magnetic_order": "ferrimagnetic"}, "notes_on_the_results": {"notes": ["HSE06 puts the conduction bottom at Γ, so the electrons' masses may differ from these.", "The remaining notes are on the crystal's structure and ground state.", "Its volume ends 8% larger than in the measured structure from which it began, which is beyond the usual error.", "The lowest calculated mixture of competing phases rests on the fitted energy of W, with which that metal's compounds are usually off by 0.1 eV for each of its atoms, and seldom by over 0.3. Alloys and other metal-rich compounds of W are left out in r²SCAN+U, and one of them might lower the mixture.", "Its opposed W moments are equal, as in an antiferromagnet, and it counts as ferrimagnetic only because the cell that was calculated lacks the symmetry that relates their sites in the structure that is given.", "In its magnetic order, a distortion shifts atoms by up to 0.10 Å, which is averaged out in the structure that is given.", "A U works against bonds between atoms of Mo or W, and favours moments in their place: in our tests with r²SCAN, it removed the pairs of MoO₂'s measured structure, and took the real La₂Mo₂O₇ from 9 to 67 meV per atom above the hull. Here such atoms have moments and lie near enough to bond, so those moments, the structure and any gap may be false, and the crystal may seem more stable than it is."], "on_the_method": {"known_error": "We have no test on magnets or on bands as narrow as its electrons' and holes', whose masses depend strongly on the functional and the U, and whose real carriers often hop as small polarons."}}, "run_times": {"this_property": ["r²SCAN+U single point with band energies, 4 runs (26 atoms, 64 k-points, spin-polarised): from 2.2 min (bands at 61 k-points) to 5.7 min (bands at 320 k-points) on 16 vCPUs (AMD EPYC), summing to 18 min.", "BoltzTraP2, band interpolation and Boltzmann transport (26 atoms, 14 bands, 318 irreducible k-points): 5 s on 4 vCPUs (AMD EPYC).", "Together these used 4.8 vCPU-hours."]}}